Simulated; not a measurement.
{"formula": "VMoRh6", "space_group": "P4/mmm", "property": "optical response and colour of a metal", "method": {"name": "r²SCAN", "program": "dft", "known_error": "In our tests on 21 metals, its reflectance near 633 nm missed the measured one by 4 percentage points in the median, but by 19 to 28 in copper, TiN and AuAl₂, and in an earlier test by 38 in VN."}, "notes": ["The spectrum is that of independent particles, without local fields or spin–orbit coupling. The free electrons' damping isn't calculated, but taken as 0.1 eV. The transitions between bands are smeared by 0.1 eV, and their lifetimes, which would smooth peaks and dips, are left out.", "A reflectance is a flat surface's at normal incidence, and the colour is that of its mirror reflection in daylight. They and ε are means over polarisations. The film is free-standing and has that mean ε, and the sunlight is AM1.5G. The sphere is far smaller than the wavelength, and a value for a range is a mean over photon energy. The dip is the lowest clear local minimum from 390 to 750 nm, and its place is only rough.", "The lowest plasmon is taken as the first energy at which ε₁ rises through zero with an ε₂ under 2, or under 5 if that zero is sharp. The strongest peak of energy loss can lie far higher. Over 8 eV ε₁ often grazes zero, so the plasmon can be many eV wide, and another zero could have counted. Its energy hasn't been tested against measurement."], "structure": {"cell": {"a": 5.377, "c": 3.804}, "sites": [["V", "1a", 0, 0, 0], ["Mo", "1c", 0.5, 0.5, 0], ["Rh", "2f", 0, 0.5, 0], ["Rh", "4k", 0.2487, 0.2487, 0.5]], "relaxed_in": "r²SCAN", "starting_structure": "a calculated one from the Alexandria database"}, "values": {"unscreened_plasma_energy_of_free_electrons_eV": 5.63, "polarisation_of_plasmon_and_onset": "none, as they are those of the mean ε", "lowest_plasmon_eV": 9.61, "interband_onset_eV": null, "reflectance_percent": {"450 nm": 74, "550 nm": 76, "633 nm": 72, "650 nm": 71}, "permittivity_at_633_nm": {"ε1": -6.2, "ε2": 68}, "dip_in_reflectance": {"wavelength_nm": 690, "reflectance_percent": 70}, "interband_ε2": {"0.5 eV": 37, "0.75 eV": 67, "1 eV": 97, "1.25 eV": 80, "1.5 eV": 66, "2 eV": 67, "3 eV": 25, "5 eV": 5.7}, "plasmonic_quality_−ε1/ε2_at_633_nm": 0.09, "colour_CIELAB": {"L*": 90, "a*": -2, "b*": 1, "C*": 2}, "sunlight_absorbed_by_an_opaque_piece_percent": 27, "daylight_through_a_10_nm_film_percent": 5, "width_of_hyperbolic_range_eV": 0.0, "absorption_of_a_small_sphere_in_water_um2_per_um3": {"400 to 700 nm": 5.8, "700 to 1350 nm": 1.9}, "mean_interband_ε2_from_800_to_2500_nm": 74}, "ground_state": {"method": "r²SCAN", "program": "dft", "energy_above_hull_meV_per_atom": 29, "magnetic_order": "none"}, "notes_on_the_results": {"notes": ["The mean ε₁ first rises through zero at 0.57 eV, but with an ε₂ of 60 that is too damped to count as a plasmon. The lowest zero that is sharp, or has little loss, is the plasmon at 9.61 eV.", "Up to 8 eV, the mean ε₂ of the transitions between bands has a local peak of 97 at 1.0 eV. It is already over 1 at 0.3 eV, the lowest energy that is looked at, so no onset is given. A clear window, in which it stays under 1 just above the plasmon, is looked for only where the plasmon lies under 5 eV.", "The absorption of a small sphere of it in water has no strong, clear peak between 0.5 and 5 eV, but rises to 50 μm² per μm³ by 5 eV. The sphere's plasmon needs ε₁ near −3.5 and a small ε₂.", "From 1.30 eV to 1.53 eV, ε₁ is negative for one polarisation and positive for another. But to count as hyperbolic it has to be larger in size than ε₂ in both, and no such range is 0.05 eV wide. Within that stretch it comes nearest at 1.31 eV, where ε is −0.62 + 79i across c and 0.69 + 76i along c."]}, "run_times": {"this_property": ["r²SCAN single point with independent-particle optics (8 atoms, 512 k-points, 143 bands, k·p interpolation between the k-points): 3.4 min on 4 vCPUs (Intel Xeon)."]}}